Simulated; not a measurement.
{"formula": "ErPtSb", "space_group": "F-43m", "property": "Pockels effect", "method": {"name": "r²SCAN perturbation theory for χ⁽²⁾, the Raman tensors, the Born charges and the vibrations at Γ, in a clamped cell at 0 K and at low optical frequency", "program": "Our DFT code, with our own scripts for combining those by Veithen, Gonze and Ghosez's formula", "known_error": "The error of these figures isn't known, since our tests against measurement counted no such run."}, "notes": ["A direction in square brackets is a lattice vector's.", "If spin–orbit coupling, which this response leaves out, makes the real gap narrower than r²SCAN's is without it, the electrons' response is probably larger, and if it closes or inverts the gap these values don't hold.", "The remaining notes are on the crystal's structure and ground state.", "Er is calculated as trivalent, with its 4f electrons held in the core, so their moment and levels are left out. Its PAW file is pslibrary's, regenerated with an added f projector that was set by agreement with VASP.", "The ground state's band edges weren't searched for again with spin–orbit coupling, so its gap with that may be too wide. The ground state's two gaps alone don't show whether spin–orbit coupling has inverted the bands.", "With spin–orbit coupling a gap in r²SCAN is usually too narrow, unless the bands are inverted, so it needn't be nearer the real one than the gap without.", "The ground state's values with spin–orbit coupling are our DFT code's without it, plus the changes that VASP finds in r²SCAN, since our DFT code can't add it with our PAW files that hold 4f electrons in the core."], "caution": "Some of these results are doubtful; see the notes after them.", "structure": {"cell": {"a": 6.53}, "sites": [["Er", "4a", 0, 0, 0], ["Pt", "4c", 0.25, 0.25, 0.25], ["Sb", "4b", 0.5, 0.5, 0.5]], "relaxed_in": "r²SCAN", "starting_structure": "a calculated one from the Materials Project"}, "values": {"largest_r_pm_per_V": null, "largest_n3r_pm_per_V": null, "largest_n3r_over_the_permittivity_along_the_field_pm_per_V": null}, "ground_state": {"method": "r²SCAN", "program": "our DFT code", "energy_above_hull_meV_per_atom": 0, "magnetic_order_without_4f_moments": "none"}, "notes_on_the_results": {"notes": ["This run failed a check, so its figures are only in these notes, as calculated, and aren't given as values. In r²SCAN the least direct gap is only 0.34 eV, under our limit of 0.7 eV, below which a response of third order depends strongly on the gap, and may not be converged.", "The electrons' response keeps r²SCAN's own gap, which is about 0.3 eV on its k-mesh, though a mesh can miss the band edges. The cell is clamped, as above its acoustic resonances, so the part that a piezoelectric strain adds is left out.", "r in pm/V, with its electrons' and its ions' parts in brackets, and x, y and z along a, b and c: r₄₁ = +20.5 (+21.5, −1.02), and symmetry gives the rest.", "The largest coefficient for any polarisation of the light and direction of the field is 23.7 pm/V, for light polarised along [111] and a field along [111]. The clamped permittivity along that field is 19.8.", "Of that coefficient, taken as positive, the electrons give +24.9 pm/V and the ions −1.18. The ions' largest parts come from the vibrations at 130 cm⁻¹ (−1.86 pm/V, with its kinetic energy 58% on Pt, 30% on Sb and 13% on Er) and 150 cm⁻¹ (+0.68 pm/V, with 53% on Er and 45% on Sb).", "The electrons' refractive index n at low frequency is 4.284. A field E changes the refractive index n by −n³rE/2.", "The product n³r reaches 1862 pm/V, for about the same light and field as r.", "The ratio of n³r to the clamped permittivity along the field reaches 93.8 pm/V, for about the same light and field as r.", "The remaining notes are on the crystal's structure and ground state.", "Without spin–orbit coupling, a narrow gap in r²SCAN of a compound of Sb, Te, Hg or Tl can be too wide as well as too narrow."]}, "run_times": {"this_property": ["Our DFT code, r²SCAN DFPT Raman tensors and χ⁽²⁾ with their ground state (3 atoms, 5×5×5 k-mesh, 8×8×8 non-uniform k-mesh for the field's response in a reduced basis): 91 s on 16 vCPUs (AMD EPYC).", "Our DFT code, r²SCAN DFPT Γ-point phonons, permittivity and Born charges with their ground state (3 atoms, 8×8×8 k-mesh, 10×10×10 non-uniform k-mesh for the field's response in a reduced basis): 2.1 min on 4 vCPUs (AMD EPYC).", "Together these used 33 vCPU-minutes."]}}